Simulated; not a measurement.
{"formula": "Tb3CuSiS7", "space_group": "P6_3", "property": "refractive index and optical absorption", "method": {"name": "r²SCAN by independent particles, moved to HSE06's gap, without excitons, local fields, phonons or spin–orbit coupling", "program": "our DFT code"}, "notes": ["The 4f electrons of Tb are held in the core, so every transition from or to them is missing, and the real crystal can absorb light below these onsets.", "The onsets share the error of HSE06's gap. In our tests on 80 compounds of Cu or Ag, HSE06 missed the measured gap by 0.35 eV on average, and was usually too narrow.", "Coordinates of k are in the reciprocal axes of the conventional cell.", "The remaining notes are on the crystal's structure and ground state.", "Tb is calculated as trivalent, with its 4f electrons held in the core, so their moment and levels are left out. Its PAW file is pslibrary's, regenerated with an added f projector that was set by agreement with VASP.", "r²SCAN puts Cu's and Ag's filled d levels too high, so such a compound's gap is typically 0.6 to 1.1 eV too narrow, and can close."], "structure": {"cell": {"a": 9.91, "c": 5.696}, "sites": [["Tb", "6c", 0.128, 0.3572, 0], ["Cu", "2a", 0, 0, 0.4608], ["Si", "2b", "1/3", "2/3", 0.589], ["S", "2b", "1/3", "2/3", 0.2205], ["S", "6c", 0.0928, 0.256, 0.4751], ["S", "6c", 0.1076, 0.5842, 0.7367]], "relaxed_in": "r²SCAN", "starting_structure": "a calculated one from the Materials Project"}, "values": {"refractive_index_at_long_wavelengths": 2.57, "electronic_permittivity": 6.59, "refractive_index_at_589_nm": 2.71, "refractive_index_at_589_nm_by_polarisation": {"across c": 2.75, "along c": 2.65}, "birefringence_at_long_wavelengths": 0.074, "birefringence_at_589_nm": 0.099, "abbe_number": 14, "onset_of_direct_absorption_at_1_per_μm_eV": 3.14, "onset_above_band_gap_eV": 0.47, "onset_of_direct_absorption_at_10_per_μm_eV": 3.71, "direct_absorption_at_589_nm_per_μm": 0, "efficiency_of_an_ideal_solar_cell_0.5_μm_thick_by_direct_absorption_percent": 3.1}, "ground_state": {"method": "r²SCAN", "program": "our DFT code", "energy_above_hull_meV_per_atom": 0, "magnetic_order_without_4f_moments": "none"}, "notes_on_the_results": {"notes": ["Every transition is moved up by 0.68 eV, which makes the least direct gap 2.90 eV, as in HSE06. The band gap in HSE06 is 2.68 eV, and without phonons nothing is absorbed between the two.", "The transition across r²SCAN's least direct gap, at a point near k = (0.36, 0.23, 0), is weak: its Kane energy 2|p|²/m is 0.01 eV, as a mean over polarisations (0.02 across c and 0.00 along c). The first transition at that point whose mean Kane energy is 1 eV or more lies 1.36 eV higher.", "Some polarisation reaches 1 per μm at 3.13 eV, and at 3.45 eV all of them do, a spread of 0.32 eV. By axis, it is first reached at 3.13 eV across c and 3.45 eV along c.", "Up to 10 eV, the mean ε₂, smoothed, has a peak of 10 at 6.6 eV.", "Sunlight (AM1.5G) offers 4.2 mA/cm² above the band gap of 2.68 eV, of which a film 500 nm thick on a mirror, with no reflection at its front, absorbs 1.4 by direct transitions. With only the radiative loss of a perfect absorber with that gap, a film's efficiency would be 3.1%."], "on_the_method": {"known_error": "We have no test with 4f electrons held in the core, and in our tests on 54 other crystals with direct gaps over 1.2 eV, it missed the refractive index measured below the gap by 3% on average."}}, "run_times": {"this_property": ["Our DFT code, HSE06 single point with band energies (24 atoms, 36 k-points, bands at 4 k-points): 6.5 min on 16 vCPUs (AMD EPYC).", "Our DFT code, r²SCAN single point with independent-particle optics, 2 runs (24 atoms, 45 k-points): 48 s (1 k-point for the optics, 69 empty bands) and 18 min (123 empty bands) on 4 vCPUs (AMD EPYC).", "Together these used 3.0 vCPU-hours."]}}